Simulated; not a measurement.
{"formula": "U2PtC2", "space_group": "I4/mmm", "property": "optical response and colour of a metal", "method": {"name": "r²SCAN", "program": "dft", "known_error": "In our tests on 21 metals, its reflectance near 633 nm missed the measured one by 4 percentage points in the median, but by 19 to 28 in copper, TiN and AuAl₂, and in an earlier test by 38 in VN."}, "notes": ["The spectrum is that of independent particles, without local fields or spin–orbit coupling. The free electrons' damping isn't calculated, but taken as 0.1 eV. The transitions between bands are smeared by 0.1 eV, and their lifetimes, which would smooth peaks and dips, are left out.", "A reflectance is a flat surface's at normal incidence, and the colour is that of its mirror reflection in daylight. They and ε are means over polarisations. The film is free-standing and has that mean ε, and the sunlight is AM1.5G. The sphere is far smaller than the wavelength, and a value for a range is a mean over photon energy.", "These are the figures of the magnetic order that is given, and can change much with that order. The plasma energy and colour can be far off if the moments are false. Correlation, which makes the electrons of a narrow f band heavier, is left out, so the real plasma energies are probably lower. r²SCAN misplaces the f levels of uranium, so the transitions from or to them are unreliable.", "The lowest plasmon is taken as the first energy at which ε₁ rises through zero with an ε₂ under 2, or under 5 if that zero is sharp. The strongest peak of energy loss can lie far higher. Over 8 eV ε₁ often grazes zero, so the plasmon can be many eV wide, and another zero could have counted. Its energy hasn't been tested against measurement.", "The remaining notes are on the crystal's structure and ground state.", "A partly filled 5f shell has several states in r²SCAN, and a calculation can end in one that is up to 0.1 eV per atom above the lowest, with another gap and another ranking of the magnetic orders. In our tests, r²SCAN's volumes for metals with moments on uranium ran from 4% too small to 7% too large. In our tests against measurement, r²SCAN bound uranium's carbides too weakly, by 0.05 to 0.3 eV per atom, and most where they have least carbon.", "DFT can miss strong correlation in the 5f bands of uranium, so the real states at the Fermi level may be quite different.", "r²SCAN can give a metal moments that are too large, or that the real one lacks, and can choose the wrong order."], "caution": "The crystal's structure or ground state is in some doubt; see the notes after the results.", "structure": {"cell": {"a": 3.55, "c": 12.592}, "sites": [["U", "4e", 0, 0, 0.3508], ["Pt", "2a", 0, 0, 0], ["C", "4e", 0, 0, 0.1674]], "relaxed_in": "r²SCAN", "starting_structure": "a calculated one from the Materials Project"}, "values": {"unscreened_plasma_energy_of_free_electrons_eV": 3.11, "least_unscreened_plasma_energy_over_polarisations_eV": 1.61, "polarisation_of_plasmon_and_onset": "across c", "lowest_plasmon_eV": 16.76, "interband_onset_eV": null, "reflectance_percent": {"450 nm": 45, "550 nm": 47, "633 nm": 43, "650 nm": 43}, "permittivity_at_633_nm": {"ε1": 10, "ε2": 15}, "interband_ε2": {"0.5 eV": 42, "0.75 eV": 28, "1 eV": 25, "1.25 eV": 19, "1.5 eV": 14, "2 eV": 15, "3 eV": 17, "5 eV": 7.7}, "colour_CIELAB": {"L*": 73, "a*": -2, "b*": 1, "C*": 3}, "sunlight_absorbed_by_an_opaque_piece_percent": 51, "daylight_through_a_10_nm_film_percent": 26, "width_of_hyperbolic_range_eV": 0.0, "absorption_of_a_small_sphere_in_water_um2_per_um3": {"400 to 700 nm": 11, "700 to 1350 nm": 6.8}, "mean_interband_ε2_from_800_to_2500_nm": 25}, "ground_state": {"method": "r²SCAN", "program": "dft", "energy_above_hull_meV_per_atom": 0, "magnetic_order": "ferromagnetic"}, "notes_on_the_results": {"notes": ["The free electrons' plasma energy is 3.11 eV (3.6 across c and 1.6 along c). The plasmon is given for light polarised across c, where the crystal conducts best. That polarisation's ε₁ first rises through zero at 1.41 eV, but with an ε₂ of 13 that is too damped to count as a plasmon. The lowest zero that is sharp, or has little loss, is the plasmon at 16.76 eV.", "Up to 8 eV, the mean ε₂ of the transitions between bands has a local peak of 18 at 2.3 eV. For light polarised across c, the ε₂ of the transitions between bands is already over 1 at 0.3 eV, the lowest energy that is looked at, so no onset is given. A clear window, in which it stays under 1 just above the plasmon, is looked for only where the plasmon lies under 5 eV.", "At 633 nm, depending on the polarisation, it reflects 42% across c and 46% along c, a contrast of 4 points.", "Between 0.5 and 5 eV, a small sphere of it in water absorbs with its most prominent peak at 1.48 eV, where its cross-section for each volume is 9.1 μm² per μm³ and ε is 1.8 + 12i for the polarisation that absorbs most. By 5 eV that cross-section has risen further, to 56. The sphere's plasmon needs ε₁ near −3.5 and a small ε₂.", "From 0.3 eV, the lowest energy that is looked at, to 1.40 eV, ε₁ is negative for one polarisation and positive for another, and that is the widest of several such stretches. But to count as hyperbolic it has to be larger in size than ε₂ in both, and no such range is 0.05 eV wide. Within that stretch it comes nearest at 0.51 eV, where ε is −28 + 54i across c and 19 + 36i along c.", "The remaining notes are on the crystal's structure and ground state.", "The ground state's moments on uranium are the spins alone, without the orbital moments that spin–orbit coupling brings. The real moments on uranium, and their order, may be quite different, and in many such metals they vanish.", "Spin–orbit coupling takes the ground state's density of states at the Fermi level from 0.63 to 0.87 per eV per atom. So large a change may come from a sharp peak, and is then unreliable."]}, "run_times": {"this_property": ["r²SCAN single point with independent-particle optics (5 atoms, 1,152 k-points, 54 empty bands, spin-polarised): 10 min on 4 vCPUs (AMD EPYC)."]}}